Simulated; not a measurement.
{"formula": "YInO3", "space_group": "P6_3cm", "property": "relaxed structure and ground state", "method": {"name": "r²SCAN+D4", "program": "dft", "in_general": "The crystal is relaxed with density functional theory in a plane-wave PAW code, using r²SCAN+D4, with spin. That is r²SCAN, a meta-GGA functional, with the D4 correction for dispersion forces. DFT starts from a learned potential's guess (PET-MAD or PET-OMat) where that lies near the starting structure, and from the starting structure too where the guess goes far. A few collinear magnetic orders are tried wherever a moment survives, and the relaxation keeps the starting symmetry unless such an order lowers it. All this is at 0 K, for perfectly ordered crystals, without zero-point energy, spin–orbit coupling or a Hubbard U. D4 adds an attraction between pairs of atoms, whose strength goes by their elements, their numbers of neighbours and their estimated charges, and a term for triples. For many elements the pairs' strength can change abruptly with the number of neighbours, which put steps of up to 40 meV per atom in the energies of their measured crystals as we scaled the cells. Such steps turned up with Be, Na, Mg, K, Ca, Cr, Mn, Fe, Co, Ni, Rb, Sr, Tc, Ru, Pd, In, Sn, Cs, Ba, Eu, Re, Os, Tl and Pb, though seldom with some of them. Smaller ones, of up to about 7 meV per atom, also turned up with some of the other elements, most often Mo and W."}, "notes": ["The dispersion term of r²SCAN+D4 can change abruptly with an atom's number of neighbours. As we scaled measured crystals' cells, this put steps of up to 8 meV per atom in the energies of some with In. We didn't check this crystal or its elements' references for such a step. One could make its cell and energy wrong."], "structure": {"cell": {"a": 6.274, "c": 12.248}, "sites": [["Y", "2a", 0, 0, 0], ["Y", "4b", "1/3", "2/3", 0.0358], ["In", "6c", 0.3334, 0, 0.2703], ["O", "2a", 0, 0, 0.3024], ["O", "4b", "1/3", "2/3", 0.2422], ["O", "6c", 0.3057, 0, 0.0992], ["O", "6c", 0.3625, 0, 0.4398]], "relaxed_in": "r²SCAN+D4", "starting_structure": "a measured one from the Crystallography Open Database", "before_relaxation": {"space_group": "P6_3cm", "cell": {"a": 6.26, "c": 12.249}, "sites": [["Y", "2a", 0, 0, 0], ["Y", "4b", "1/3", "2/3", 0.0312], ["In", "6c", 0.334, 0, 0.2664], ["O", "2a", 0, 0, 0.2803], ["O", "4b", "1/3", "2/3", 0.2344], ["O", "6c", 0.309, 0, 0.0966], ["O", "6c", 0.3679, 0, 0.4361]]}}, "values": {"volume_Å3_per_atom": 13.92, "density_g_per_cm3": 6.01, "formation_energy_eV_per_atom": -2.906, "band_gap_eV": 2.66, "least_direct_gap_eV": 2.89, "magnetic_order": "none"}, "measured": ["Measured at an unlisted temperature: a = 6.260 Å and c = 12.249 Å (Pistorius and Kruger, Journal of Inorganic and Nuclear Chemistry 38, 1471, 1976; COD 4031663). The relaxed volume is 0.4% larger. In the measured cell, the relaxed fractional coordinates put every atom within 0.21 Å of its measured place."], "notes_on_the_results": {"notes": ["Relaxed YInO₃: space group P6_3cm, 30 atoms in the primitive cell, 13.92 Å³ per atom, 6.01 g/cm³", "Neighbours: Y1 and Y2 have 7 O at 2.27 to 2.53 Å. In has 5 O at 2.08 to 2.13 Å [InO₅ trigonal bipyramid]. O1 and O2 have 3 In at 2.12 to 2.13 Å and 1 Y at 2.42 to 2.53 Å. O3 and O4 have 1 In at 2.08 to 2.10 Å and 3 Y at 2.27 to 2.39 Å. The shortest Y–In distance is 3.51 Å, In–In 3.62 Å and Y–Y 3.62 Å.", "DFT ends in this structure both from the starting structure and from a learned potential's guess.", "Formation energy: −2.906 eV per atom, from hcp Y (space group P6_3/mmc, ferromagnetic in r²SCAN+D4, unlike the real metal; the moments lower it by about 40 meV per atom), fcc In (space group Fm-3m, not its usual form) and O₂ molecules.", "Magnetism: no moments survive from a start with parallel spins.", "Band gap (r²SCAN+D4): 2.66 eV, indirect, from a point near k = (0.38, 0, 0) to Γ. The least direct gap is 2.89 eV, at Γ. Here k is in the reciprocal axes of the conventional cell."]}, "run_times": {"this_calculation": ["r²SCAN+D4 single point, 3 runs (30 atoms): from 28 s (32 k-points, spin-polarised) to 30 s (108 k-points) on 4 vCPUs (AMD EPYC), summing to 87 s.", "r²SCAN+D4 relaxation, 2 runs (30 atoms, 32 k-points, 5 steps): 10 s each on 16 vCPUs (AMD EPYC).", "r²SCAN+D4 single point with band energies (30 atoms, 32 k-points, bands at 40 k-points): 12 s on 16 vCPUs (AMD EPYC).", "r²SCAN+D4 single point with band energies (30 atoms, 32 k-points, bands at 13 k-points): 17 s on 4 vCPUs (AMD EPYC).", "Together these used 15 vCPU-minutes."]}}